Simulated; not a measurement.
{"formula": "V3WRu2", "space_group": "Cmmm", "property": "optical response and colour of a metal", "method": {"name": "r²SCAN", "program": "dft", "known_error": "In our tests on 21 metals, its reflectance near 633 nm missed the measured one by 4 percentage points in the median, but by 19 to 28 in copper, TiN and AuAl₂, and in an earlier test by 38 in VN."}, "notes": ["The spectrum is that of independent particles, without local fields or spin–orbit coupling. The free electrons' damping isn't calculated, but taken as 0.1 eV. The transitions between bands are smeared by 0.1 eV, and their lifetimes, which would smooth peaks and dips, are left out.", "A reflectance is a flat surface's at normal incidence, and the colour is that of its mirror reflection in daylight. They and ε are means over polarisations. The film is free-standing and has that mean ε, and the sunlight is AM1.5G. The sphere is far smaller than the wavelength, and a value for a range is a mean over photon energy. The dip is the lowest clear local minimum from 390 to 750 nm, and its place is only rough.", "The lowest plasmon is taken as the first energy at which ε₁ rises through zero with an ε₂ under 2, or under 5 if that zero is sharp. The strongest peak of energy loss can lie far higher. Over 8 eV ε₁ often grazes zero, so the plasmon can be many eV wide, and another zero could have counted. Its energy hasn't been tested against measurement."], "structure": {"cell": {"a": 4.26, "b": 12.785, "c": 6.031}, "sites": [["V", "4k", 0, 0, 0.2488], ["V", "8n", 0, 0.3326, 0.2487], ["W", "4i", 0, 0.1656, 0], ["Ru", "2b", 0.5, 0, 0], ["Ru", "2c", 0.5, 0, 0.5], ["Ru", "4j", 0, 0.166, 0.5]], "relaxed_in": "r²SCAN", "starting_structure": "a calculated one from the Alexandria database"}, "values": {"unscreened_plasma_energy_of_free_electrons_eV": 3.92, "least_unscreened_plasma_energy_over_polarisations_eV": 3.79, "polarisation_of_plasmon_and_onset": "none, as they are those of the mean ε", "lowest_plasmon_eV": 11.53, "interband_onset_eV": null, "reflectance_percent": {"450 nm": 62, "550 nm": 62, "633 nm": 60, "650 nm": 60}, "permittivity_at_633_nm": {"ε1": 5.6, "ε2": 35}, "dip_in_reflectance": {"wavelength_nm": 660, "reflectance_percent": 60}, "interband_ε2": {"0.5 eV": 76, "0.75 eV": 61, "1 eV": 92, "1.25 eV": 59, "1.5 eV": 39, "2 eV": 36, "3 eV": 29, "5 eV": 14}, "colour_CIELAB": {"L*": 83, "a*": -1, "b*": -1, "C*": 1}, "sunlight_absorbed_by_an_opaque_piece_percent": 34, "daylight_through_a_10_nm_film_percent": 11, "width_of_hyperbolic_range_eV": 0.0, "absorption_of_a_small_sphere_in_water_um2_per_um3": {"400 to 700 nm": 7.8, "700 to 1350 nm": 3.0}, "mean_interband_ε2_from_800_to_2500_nm": 65}, "ground_state": {"method": "r²SCAN", "program": "dft", "energy_above_hull_meV_per_atom": 22, "magnetic_order": "none"}, "notes_on_the_results": {"notes": ["The free electrons' plasma energy is 3.92 eV (4.0 along a, 3.9 along b and 3.8 along c). The mean ε₁ first rises through zero at 0.63 eV, but with an ε₂ of 66 that is too damped to count as a plasmon. The lowest zero that is sharp, or has little loss, is the plasmon at 11.53 eV.", "Up to 8 eV, the mean ε₂ of the transitions between bands has a local peak of 92 at 1.0 eV. It is already over 1 at 0.3 eV, the lowest energy that is looked at, so no onset is given. A clear window, in which it stays under 1 just above the plasmon, is looked for only where the plasmon lies under 5 eV.", "The absorption of a small sphere of it in water has no strong, clear peak between 0.5 and 5 eV, but rises to 31 μm² per μm³ by 5 eV. The sphere's plasmon needs ε₁ near −3.5 and a small ε₂.", "From 2.30 eV to 2.66 eV, ε₁ is negative for one polarisation and positive for another, and that is the widest of several such stretches. But to count as hyperbolic it has to be larger in size than ε₂ in both, and no such range is 0.05 eV wide. Within that stretch it comes nearest at 2.43 eV, where ε is 2.6 + 34i along a, 1.3 + 34i along b and −2.9 + 36i along c."]}, "run_times": {"this_property": ["r²SCAN single point with independent-particle optics (12 atoms, 420 k-points, 199 bands, k·p interpolation between the k-points): 4.1 min on 4 vCPUs (AMD EPYC)."]}}